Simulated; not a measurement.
{"series": "Guests put into the same voids of amorphous Ru₇₀Ta₃₀, in which only the guest changes", "guest": "Ta", "host": "amorphous Ru₇₀Ta₃₀", "what": "One extra Ta atom, put in turn into each cell's roomiest void and the roomiest that lies 4.5 Å or more from that, and the lowest way that was found out of the place in which it comes to rest. That can be the site of a host atom, which it has pushed away. These are single hops, often uphill or with neighbours moving too, and not a path across the film.", "method": "Plane-wave PAW DFT in our DFT code, in neutral cells at the host's own lattice, with a Gaussian smearing of 0.1 eV and no vibrational terms. r²SCAN relaxed the atoms to about 0.025 eV/Å, and ran climbing-image elastic bands to 0.06, at the one k-point (¼, ¼, ¼) and without the program's default test that a top has only one unstable direction. Its energies are single points with a search for lower electronic states, on a shifted 2×2×2 mesh, with a smooth cutoff centred on 510 eV, and are extrapolated to no smearing. PBEsol and RPBE have the same structures, scaled to the host's volume in that functional, with no relaxation or search of their own, so a very low barrier can come out negative. They start from r²SCAN's state, or for a foreign guest from V to Ni afresh, with a moment on it.", "search": "The learned potential PET-MAD-S 1.6 let the guest fall, up to six times, to any lower state that it found within 2 Å or behind a barrier under 0.3 eV. It then pulled it in up to 16 directions until it rested in a well 2 Å or more away, and relaxed up to six of those paths. r²SCAN ran up to four of the lowest. From r²SCAN's start, another learned potential then made bands to up to 32 points around the guest, and r²SCAN ran up to three of the lowest. Where r²SCAN met a lower start, both searches proposed again from there, for up to six rounds in all. r²SCAN's lowest band from the last start that moves the guest 1.8 Å or more is given, with any that ends in a well preferred. In 1 of the voids a like guest's result pointed to a much lower path or site, so its path, or its whole structure with this guest in its place, was tried too, with more rounds from any lower start. ", "definitions": "The solution energy is the cell's with the guest, less the host's and that of an atom of the guest's element. Where the host relaxed to a lower state once the guest was taken out, that state is the reference (host_settled_by_eV). The barrier is the path's top over its start, and the top over the element is the sum of those two. Any settling of the glass along the path counts in its top and end. An element's reference is its crystal, relaxed in each functional: body-centred cubic Ta. A rate is (kT/h) exp(−barrier/kT), with that prefactor assumed, for a guest that is already at the start. It ignores the hop back, and so is no rate of diffusion. Neighbours lie within 0.45 Å of the sum of the two covalent radii. Charges and volumes are Bader's, and are null where the program warned of unstable basins at or beside the guest, and for Be, whose charges proved erratic. Moments are Hirshfeld's, and in a host that is otherwise no magnet a small one on the cell alone may be an artefact. atoms_near lists those within 3.6 Å of the guest, by their x, y and z from it in Å. band is at the one k-point, and gives each image's distance of the guest from its start in Å, and its energy in eV. Of the other bands, an unfinished one was usually stopped as too high, so its top is no saddle, and one to no well ends under 0.05 eV below its top. band's_warnings are the program's own codes. estimated_change_at_a_relaxed_volume_eV comes from the pressures and the bulk modulus, and isn't included in any value.", "lab_check": "This missed its check. In 16 scored cases in glasses of metals alone, the main method's mean barrier was on average 48% from the measured activation energy of diffusion (Hahn et al., 1987; Dörner and Mehrer, 1991; Sharma et al., 1994; Faupel et al., 2003; Rigoni et al., 2024), and too low in all, where our mark was 20%. So these single hops' barriers and rates shouldn't be taken for those of long-range diffusion. Changes between guests in one glass were off by a mean of 0.18 eV, or 65% of their measured size, and 8 of the 8 over 0.3 eV had the right sign. Ag's mean barrier in CuZr was 32% over a doubtful measurement that we had set aside beforehand. No solution energy was checked.", "known_errors": "Sites differ, so in nitrides and carbides a case's mean solution energy has a standard error of about 0.24 eV (34% of its typical size), and its mean barrier one of 0.23 eV (18%). In other hosts those are 0.16 eV (26%) and 0.18 eV (16%). A missed path leaves a barrier too high, and a missed site leaves a solution energy too high and usually its barrier too low. A settling of the glass that no run exposed counts as binding, and leaves a solution energy too low. The later rounds of the search lowered the first round's top by over 0.1 eV in 161 of 791 voids. In 5% of hops the motion across the top is chiefly the host's, so the barrier of the guest's own step may differ. In 15 cases, a search twice as hard from another seed moved 90 solution energies by a mean of 0.24 eV (31% of their mean size): 22 down and 14 up by over 0.1 eV, and at worst by 2.0. It moved 88 barriers by a mean of 0.29 eV (22% of their mean size): 22 down and 24 up by over 0.1 eV, and at worst by 2.5. It moved those 15 cases' mean barriers by a mean of 0.16 eV (12% of their mean size). Going from the one k-point to the mesh moved 1309 barriers of voids and vacancies by a mean of 0.05 eV (5% of their mean size), and a 3×3×3 mesh then moved 16 voids' barriers by a mean of 0.02 eV (1% of their mean size). VASP's r²SCAN, on the same structures, differed from 23 barriers by a mean of 0.005 eV (0.5% of their mean size). The test of a top's order left 13 voids' barriers unchanged, 12 of them in metallic glasses. Three more, in trial cells of nitrides, gave no comparison, as the repeat found a lower start. No larger cell was tried.", "the_host": {"cells": "3 periodic cells with no surface, chosen from four or five for a low energy and no strong Bragg peak, though so small a cell can be partly ordered or demixed. Learned potentials quenched them from the melt (NEP89, under 1 GPa, at about 100 K/ps; PET-MAD-S 1.6 at about 60 K/ps). The learned PET-MAD-S 1.6 annealed each briefly and kept whichever of 460 or more local disturbances, swaps of unlike atoms among them, lowered it, and r²SCAN relaxed it to about zero stress. Such a glass can still settle further, and a deposited film can be more porous, less pure or crystalline.", "atoms_in_a_cell": {"Ru": 70, "Ta": 30}, "in_r²SCAN_without_spin": {"density_g_cm3": 13.65, "one_cell's_rough_bulk_modulus_GPa": 280, "states_at_the_Fermi_level_per_eV_and_atom": 0.82, "mean_Bader_charges_e": {"Ru": -0.55}}}, "over_the_voids": {"solution_energy_eV": {"count": 6, "mean": {"r²SCAN": -0.52, "PBEsol": -0.5, "RPBE": -0.48}, "r²SCAN's_range": [-1.53, 0.31], "r²SCAN's_standard_error": 0.3, "methods'_agreement_beyond_0.05_eV": {"on_each_member's_sign": {"agree": 6, "disagree": 0}, "on_each_pair's_order": {"agree": 14, "disagree": 0, "too_close_to_tell": 1}}}, "barrier_eV": {"count": 6, "mean": {"r²SCAN": 1.91, "PBEsol": 1.91, "RPBE": 1.77}, "r²SCAN's_range": [1.18, 3.02], "r²SCAN's_standard_error": 0.32, "methods'_agreement_beyond_0.05_eV": {"on_each_member's_sign": {"agree": 6, "disagree": 0}, "on_each_pair's_order": {"agree": 13, "disagree": 1, "too_close_to_tell": 1}}}, "top_over_the_element_eV": {"count": 6, "mean": {"r²SCAN": 1.38, "PBEsol": 1.41}, "r²SCAN's_range": [0.22, 2.8], "r²SCAN's_standard_error": 0.38, "methods'_agreement_beyond_0.05_eV": {"on_each_member's_sign": {"agree": 6, "disagree": 0}, "on_each_pair's_order": {"agree": 15, "disagree": 0}}}}, "voids": [{"cell": 1, "took_the_site_of_a_host_atom": "Ru", "solution_energy_eV": {"r²SCAN": 0.08, "PBEsol": 0.31, "RPBE": 0.14}, "barrier_eV": {"r²SCAN": 2.72, "PBEsol": 2.46, "RPBE": 2.37}, "top_over_the_element_eV": {"r²SCAN": 2.8, "PBEsol": 2.77, "RPBE": 2.5}, "end_over_start_eV": {"r²SCAN": 2.35, "PBEsol": 2.21, "RPBE": 2.06}, "log10_of_the_hop's_rate_per_s": {"100 °C": {"r²SCAN": -23.9, "PBEsol": -20.3, "RPBE": -19.1, "spread": 4.8}, "400 °C": {"r²SCAN": -7.2, "PBEsol": -5.2, "RPBE": -4.6, "spread": 2.6}}, "in_r²SCAN": {"start's_distance_from_the_void_Å": 2.4, "at_the_start": {"neighbours": {"Ru": {"count": 9, "shortest_Å": 2.48, "mean_Å": 2.7}, "Ta": {"count": 3, "shortest_Å": 2.98, "mean_Å": 3.04}}, "charge_e": 1.2, "volume_Å³": 12.7, "moment_μB": 0.0, "atoms_near": "Ru -0.19 2.38 -0.66; Ru -2.25 -0.42 1.05; Ru 1.22 -1.91 -1.10; Ru -1.49 -1.43 -1.65; Ru 0.23 -0.65 2.55; Ru 0.61 0.52 -2.55; Ru 2.51 -0.50 1.01; Ru 1.65 1.93 1.44; Ta -1.14 1.76 2.12; Ta -0.79 -2.85 0.78; Ta 2.70 1.10 -0.97; Ru -2.56 1.05 -1.48"}, "host_atoms_displaced_over_1_Å_at_the_start": {"Ru": 4, "Ta": 1}, "rise_in_the_cell's_pressure_on_insertion_GPa": 3.55, "estimated_change_at_a_relaxed_volume_eV": {"solution_energy": -0.22, "barrier": -0.09}, "at_the_top": {"neighbours": {"Ru": {"count": 10, "shortest_Å": 2.49, "mean_Å": 2.98}, "Ta": {"count": 6, "shortest_Å": 2.84, "mean_Å": 3.28}}, "charge_e": 1.14, "volume_Å³": 14.0, "moment_μB": 0.0, "atoms_near": "Ru 0.66 -1.92 1.43; Ru 1.24 -1.85 -1.21; Ru -1.75 1.54 1.01; Ru -2.47 -0.54 -0.43; Ru 1.38 2.05 -1.26; Ta -1.50 1.72 -1.70; Ta 2.90 -0.33 0.43; Ta -1.08 -1.53 -2.55; Ru -1.20 -3.00 -0.22; Ta 1.90 2.38 1.30; Ru 0.44 0.39 -3.26; Ru -1.91 -1.68 2.17; Ru 1.66 0.51 2.94; Ta -0.85 0.35 3.44; Ru -0.34 3.55 0.26"}, "moving_most_across_the_top": "Ru, 4.7 Å from the guest", "at_the_end": {"neighbours": {"Ru": {"count": 9, "shortest_Å": 2.57, "mean_Å": 2.82}, "Ta": {"count": 5, "shortest_Å": 2.89, "mean_Å": 3.15}}, "charge_e": 1.13, "volume_Å³": 13.5, "moment_μB": 0.0}, "jump_Å": 2.07, "neighbours_left_behind": 4, "other_atoms_that_moved_over_1_Å": ["Ru 1.6", "Ru 1.6", "Ru 1.5", "Ru 1.5", "Ru 1.2", "Ru 1.1"], "band": [[0.0, 0.0], [0.1, 0.63], [0.4, 1.42], [0.9, 1.84], [1.5, 2.19], [1.8, 2.85], [1.9, 2.89], [1.9, 2.91], [1.9, 2.91], [2.0, 2.65], [2.1, 2.38]], "other_bands'_tops_eV": ["3.12", "3.10 (unfinished)", "4.09 (unfinished)", "4.14 (unfinished)", "4.75 (unfinished)"], "moved_with_spin": false, "rise_in_the_cell's_pressure_from_start_to_top_GPa": 0.68}}, {"cell": 1, "took_the_site_of_a_host_atom": "Ru", "solution_energy_eV": {"r²SCAN": 0.31, "PBEsol": 0.35, "RPBE": 0.28}, "barrier_eV": {"r²SCAN": 1.18, "PBEsol": 1.29, "RPBE": 1.15}, "top_over_the_element_eV": {"r²SCAN": 1.49, "PBEsol": 1.64, "RPBE": 1.42}, "end_over_start_eV": {"r²SCAN": 0.91, "PBEsol": 0.98, "RPBE": 0.89}, "log10_of_the_hop's_rate_per_s": {"100 °C": {"r²SCAN": -3.0, "PBEsol": -4.5, "RPBE": -2.6, "spread": 1.9}, "400 °C": {"r²SCAN": 4.3, "PBEsol": 3.5, "RPBE": 4.6, "spread": 1.1}}, "in_r²SCAN": {"start's_distance_from_the_void_Å": 1.9, "at_the_start": {"neighbours": {"Ru": {"count": 9, "shortest_Å": 2.58, "mean_Å": 2.8}, "Ta": {"count": 4, "shortest_Å": 2.8, "mean_Å": 3.05}}, "charge_e": 1.11, "volume_Å³": 13.8, "moment_μB": 0.0, "atoms_near": "Ru 1.22 -1.22 1.92; Ru -0.45 0.98 -2.37; Ru 0.86 1.46 2.02; Ru -1.55 1.96 0.87; Ru -1.98 -1.77 0.37; Ta -0.64 -1.79 -2.06; Ru -1.14 -0.41 2.66; Ru -2.80 0.33 -0.88; Ta 2.89 0.63 0.62; Ta 0.68 2.94 -0.36; Ru 0.74 -2.95 0.06; Ru 2.00 -1.60 -1.75; Ta 2.13 0.90 -2.41"}, "host_atoms_displaced_over_1_Å_at_the_start": {"Ru": 2, "Ta": 1}, "rise_in_the_cell's_pressure_on_insertion_GPa": 3.29, "estimated_change_at_a_relaxed_volume_eV": {"solution_energy": -0.19, "barrier": -0.09}, "at_the_top": {"neighbours": {"Ru": {"count": 10, "shortest_Å": 2.53, "mean_Å": 3.0}, "Ta": {"count": 5, "shortest_Å": 2.82, "mean_Å": 3.05}}, "charge_e": 1.02, "volume_Å³": 14.8, "moment_μB": 0.0, "atoms_near": "Ru 2.12 0.09 1.39; Ru -1.68 -1.01 -1.69; Ru -1.00 1.90 1.52; Ta 1.92 1.74 -1.13; Ta -2.57 -0.50 1.13; Ru 0.20 -1.83 2.22; Ru -0.71 -2.88 -0.04; Ta 0.85 -2.16 -1.93; Ru 0.72 0.16 -3.11; Ru -0.25 3.10 -0.75; Ru -2.70 1.74 -0.45; Ta -1.17 1.64 -2.57; Ta 0.31 0.55 3.21; Ru 2.19 -2.44 0.62; Ru 1.33 2.68 1.71"}, "moving_most_across_the_top": "Ru, 5.6 Å from the guest", "at_the_end": {"neighbours": {"Ru": {"count": 9, "shortest_Å": 2.47, "mean_Å": 2.96}, "Ta": {"count": 5, "shortest_Å": 2.78, "mean_Å": 2.95}}, "charge_e": 0.93, "volume_Å³": 14.6, "moment_μB": 0.0}, "jump_Å": 2.36, "neighbours_left_behind": 5, "other_atoms_that_moved_over_1_Å": ["Ru 2.2", "Ta 1.7", "Ta 1.4", "Ru 1.4", "Ta 1.2"], "band": [[0.0, 0.0], [0.2, 0.12], [0.4, 0.41], [0.8, 0.75], [1.2, 1.03], [1.6, 0.99], [1.8, 1.01], [1.9, 1.14], [2.1, 1.05], [2.2, 0.93], [2.4, 0.86]], "other_bands'_tops_eV": ["1.16", "5.06 (unfinished)"], "moved_with_spin": false, "rise_in_the_cell's_pressure_from_start_to_top_GPa": 0.7}}, {"cell": 2, "solution_energy_eV": {"r²SCAN": -0.07, "PBEsol": -0.14, "RPBE": -0.1}, "barrier_eV": {"r²SCAN": 1.29, "PBEsol": 1.23, "RPBE": 1.2}, "top_over_the_element_eV": {"r²SCAN": 1.22, "PBEsol": 1.08, "RPBE": 1.1}, "end_over_start_eV": {"r²SCAN": 1.23, "PBEsol": 1.12, "RPBE": 1.12}, "log10_of_the_hop's_rate_per_s": {"100 °C": {"r²SCAN": -4.5, "PBEsol": -3.7, "RPBE": -3.3, "spread": 1.2}, "400 °C": {"r²SCAN": 3.5, "PBEsol": 4.0, "RPBE": 4.2, "spread": 0.7}}, "in_r²SCAN": {"start's_distance_from_the_void_Å": 0.7, "at_the_start": {"neighbours": {"Ru": {"count": 8, "shortest_Å": 2.41, "mean_Å": 2.89}, "Ta": {"count": 6, "shortest_Å": 2.72, "mean_Å": 3.02}}, "charge_e": 0.81, "volume_Å³": 14.3, "moment_μB": 0.0, "atoms_near": "Ru -1.72 0.20 -1.68; Ru 0.67 2.42 0.30; Ru -2.31 0.06 1.08; Ta 2.00 -0.24 1.82; Ru 0.74 -1.67 -2.05; Ta 2.38 1.02 -1.09; Ta -1.31 -2.51 -0.65; Ru 0.88 -2.82 0.55; Ta -0.80 -1.83 2.31; Ta -0.49 1.62 2.55; Ru -1.93 2.53 0.06; Ru 2.92 -1.54 -0.45; Ru -0.28 2.51 -2.23; Ta 0.54 0.38 -3.53"}, "host_atoms_displaced_over_1_Å_at_the_start": {"Ru": 1}, "rise_in_the_cell's_pressure_on_insertion_GPa": 3.14, "estimated_change_at_a_relaxed_volume_eV": {"solution_energy": -0.17, "barrier": 0.02}, "at_the_top": {"neighbours": {"Ru": {"count": 8, "shortest_Å": 2.49, "mean_Å": 2.81}, "Ta": {"count": 5, "shortest_Å": 2.64, "mean_Å": 3.01}}, "charge_e": 0.99, "volume_Å³": 13.8, "moment_μB": 0.0, "atoms_near": "Ru 0.31 -2.46 -0.20; Ru -2.37 0.72 0.59; Ta 1.24 1.46 1.81; Ru -0.28 2.64 -0.22; Ru 2.32 -0.75 -1.25; Ta -1.95 -1.55 -1.25; Ru 0.03 -0.88 -2.66; Ta 1.63 1.80 -1.67; Ta -1.64 -1.88 1.68; Ru 1.07 -1.83 2.20; Ru -0.54 0.10 3.04; Ru -1.98 1.12 -2.11"}, "moving_most_across_the_top": "Ta, 2.6 Å from the guest", "at_the_end": {"neighbours": {"Ru": {"count": 9, "shortest_Å": 2.51, "mean_Å": 2.9}, "Ta": {"count": 5, "shortest_Å": 2.7, "mean_Å": 3.02}}, "charge_e": 1.13, "volume_Å³": 13.6, "moment_μB": 0.0}, "jump_Å": 2.06, "neighbours_left_behind": 5, "other_atoms_that_moved_over_1_Å": ["Ru 1.3", "Ru 1.2", "Ru 1.2", "Ta 1.1"], "band": [[0.0, 0.0], [0.0, 0.29], [0.1, 0.28], [0.3, 0.76], [0.9, 1.07], [1.3, 1.35], [1.7, 1.18], [1.9, 0.99], [1.9, 1.04], [2.1, 1.17]], "band's_warnings": ["neb_end_point"], "other_bands'_tops_eV": ["1.58 (unfinished)", "2.00 (unfinished)", "2.00 (unfinished)", "2.27 (unfinished)", "2.29 (unfinished)"], "moved_with_spin": false, "rise_in_the_cell's_pressure_from_start_to_top_GPa": -0.17}}, {"cell": 2, "took_the_site_of_a_host_atom": "Ru", "solution_energy_eV": {"r²SCAN": -1.06, "PBEsol": -1.12, "RPBE": -1.03}, "barrier_eV": {"r²SCAN": 3.02, "PBEsol": 3.2, "RPBE": 2.89}, "top_over_the_element_eV": {"r²SCAN": 1.96, "PBEsol": 2.07, "RPBE": 1.87}, "end_over_start_eV": {"r²SCAN": 2.94, "PBEsol": 3.15, "RPBE": 2.82}, "log10_of_the_hop's_rate_per_s": {"100 °C": {"r²SCAN": -27.9, "PBEsol": -30.3, "RPBE": -26.2, "spread": 4.1}, "400 °C": {"r²SCAN": -9.5, "PBEsol": -10.8, "RPBE": -8.5, "spread": 2.3}}, "in_r²SCAN": {"start's_distance_from_the_void_Å": 1.4, "at_the_start": {"neighbours": {"Ru": {"count": 10, "shortest_Å": 2.46, "mean_Å": 2.81}, "Ta": {"count": 4, "shortest_Å": 2.93, "mean_Å": 3.2}}, "charge_e": 1.2, "volume_Å³": 13.3, "moment_μB": 0.0, "atoms_near": "Ru -0.83 -2.31 0.02; Ru 1.18 -1.23 1.94; Ru -0.23 2.57 0.30; Ru -2.51 0.92 0.22; Ru 1.99 1.42 1.23; Ru -1.54 -0.77 2.15; Ru 0.21 0.00 -2.90; Ru -1.13 1.90 -1.91; Ta 2.03 1.43 -1.54; Ta -2.39 -0.60 -1.82; Ru 3.07 -0.62 0.10; Ta 1.73 -2.00 -1.69; Ru 0.34 1.05 3.17"}, "host_atoms_displaced_over_1_Å_at_the_start": {"Ru": 2}, "rise_in_the_cell's_pressure_on_insertion_GPa": 2.85, "estimated_change_at_a_relaxed_volume_eV": {"solution_energy": -0.14, "barrier": -0.15}, "at_the_top": {"neighbours": {"Ru": {"count": 9, "shortest_Å": 2.47, "mean_Å": 2.79}, "Ta": {"count": 5, "shortest_Å": 3.08, "mean_Å": 3.53}}, "charge_e": 1.27, "volume_Å³": 14.1, "moment_μB": 0.0, "atoms_near": "Ru -0.83 -0.60 -2.25; Ru 2.17 -1.18 0.84; Ru -1.12 2.02 1.23; Ru 1.25 1.02 2.12; Ru 0.07 -1.43 2.34; Ru -2.19 1.29 -1.04; Ru -1.64 -2.17 0.56; Ru 2.70 1.24 0.06; Ta 0.80 -2.76 -1.12; Ta 1.44 1.34 -2.65; Ru -3.33 0.29 1.07"}, "moving_most_across_the_top": "the guest", "at_the_end": {"neighbours": {"Ru": {"count": 11, "shortest_Å": 2.49, "mean_Å": 2.97}, "Ta": {"count": 4, "shortest_Å": 2.89, "mean_Å": 3.21}}, "charge_e": 1.17, "volume_Å³": 14.5, "moment_μB": 0.0}, "jump_Å": 2.01, "neighbours_left_behind": 5, "other_atoms_that_moved_over_1_Å": ["Ru 2.4", "Ru 2.1", "Ta 2.1", "Ta 1.8", "Ta 1.4", "Ru 1.1"], "band": [[0.0, 0.0], [0.1, 0.4], [0.1, 1.46], [0.2, 2.13], [0.3, 2.38], [0.4, 2.69], [0.4, 2.94], [0.5, 2.77], [0.8, 2.96], [1.4, 3.14], [2.0, 3.0]], "other_bands'_tops_eV": ["4.04 (unfinished)", "4.42 (unfinished)", "5.02 (unfinished)"], "moved_with_spin": false, "rise_in_the_cell's_pressure_from_start_to_top_GPa": 1.24}}, {"cell": 3, "doubts": ["Some of these results are doubtful; see the notes after them."], "solution_energy_eV": {"r²SCAN": -1.53, "PBEsol": -1.51, "RPBE": -1.43}, "barrier_eV": {"r²SCAN": 1.75, "PBEsol": 1.66, "RPBE": 1.6}, "top_over_the_element_eV": {"r²SCAN": 0.22, "PBEsol": 0.15, "RPBE": 0.17}, "end_over_start_eV": {"r²SCAN": 1.29, "PBEsol": 1.13, "RPBE": 1.15}, "log10_of_the_hop's_rate_per_s": {"100 °C": {"r²SCAN": -10.8, "PBEsol": -9.5, "RPBE": -8.7, "spread": 2.1}, "400 °C": {"r²SCAN": 0.0, "PBEsol": 0.7, "RPBE": 1.2, "spread": 1.2}}, "host_settled_by_eV": {"r²SCAN": 0.08}, "in_r²SCAN": {"start's_distance_from_the_void_Å": 3.6, "at_the_start": {"neighbours": {"Ru": {"count": 10, "shortest_Å": 2.45, "mean_Å": 2.82}, "Ta": {"count": 3, "shortest_Å": 2.81, "mean_Å": 2.92}}, "charge_e": 1.09, "volume_Å³": 13.1, "moment_μB": 0.0, "atoms_near": "Ru -2.13 0.67 1.01; Ru 1.74 1.76 -0.63; Ru -0.52 -1.90 -1.66; Ru -1.23 1.33 -1.90; Ru 0.87 -2.34 1.07; Ru 0.01 -0.30 2.74; Ru 2.50 -0.36 1.09; Ta 2.08 -1.18 -1.48; Ta 0.02 2.30 1.85; Ta -2.24 -1.90 0.62; Ru 0.86 0.47 -2.92; Ru -0.86 3.16 -0.44; Ru -2.93 -0.58 -1.61"}, "host_atoms_displaced_over_1_Å_at_the_start": {"Ru": 11, "Ta": 2}, "rise_in_the_cell's_pressure_on_insertion_GPa": 2.6, "estimated_change_at_a_relaxed_volume_eV": {"solution_energy": -0.16, "barrier": -0.02}, "at_the_top": {"neighbours": {"Ru": {"count": 10, "shortest_Å": 2.49, "mean_Å": 2.92}, "Ta": {"count": 3, "shortest_Å": 2.85, "mean_Å": 2.94}}, "charge_e": 1.12, "volume_Å³": 14.4, "moment_μB": 0.0, "atoms_near": "Ru -0.62 1.20 -2.09; Ru 0.24 -0.60 2.52; Ru 2.13 1.57 -0.60; Ru 1.33 -2.36 0.73; Ta -1.55 -2.30 0.63; Ta 1.01 1.83 1.94; Ru 0.28 -1.97 -2.05; Ru -2.16 -0.96 -1.70; Ru -0.29 2.96 -0.43; Ta 2.60 -1.04 -1.35; Ru -1.46 2.10 1.79; Ru 3.01 -0.41 1.19; Ru 1.47 0.38 -3.08"}, "moving_most_across_the_top": "Ru, 3.1 Å from the guest", "at_the_end": {"neighbours": {"Ru": {"count": 8, "shortest_Å": 2.56, "mean_Å": 2.82}, "Ta": {"count": 4, "shortest_Å": 2.82, "mean_Å": 2.96}}, "charge_e": 1.13, "volume_Å³": 14.3, "moment_μB": 0.0}, "jump_Å": 2.07, "neighbours_left_behind": 6, "other_atoms_that_moved_over_1_Å": ["Ru 2.5", "Ru 2.2"], "band": [[0.0, 0.0], [0.1, 0.44], [0.4, 1.13], [0.7, 1.42], [0.6, 1.67], [0.8, 1.6], [2.1, 1.13]], "other_bands'_tops_eV": ["2.19", "2.81 (unfinished)", "2.98 (unfinished)", "3.71 (unfinished)", "4.16 (unfinished)"], "moved_with_spin": false, "rise_in_the_cell's_pressure_from_start_to_top_GPa": 0.2}, "notes_on_the_results": {"doubts": ["The motion across the top is chiefly that of other atoms, so the barrier of the hopping atom's own step may differ."]}}, {"cell": 3, "solution_energy_eV": {"r²SCAN": -0.86, "PBEsol": -0.89, "RPBE": -0.76}, "barrier_eV": {"r²SCAN": 1.47, "PBEsol": 1.64, "RPBE": 1.41}, "top_over_the_element_eV": {"r²SCAN": 0.61, "PBEsol": 0.75, "RPBE": 0.65}, "end_over_start_eV": {"r²SCAN": 0.02, "PBEsol": -0.05, "RPBE": -0.07}, "log10_of_the_hop's_rate_per_s": {"100 °C": {"r²SCAN": -7.0, "PBEsol": -9.2, "RPBE": -6.1, "spread": 3.1}, "400 °C": {"r²SCAN": 2.1, "PBEsol": 0.9, "RPBE": 2.6, "spread": 1.7}}, "host_settled_by_eV": {"r²SCAN": 0.26}, "in_r²SCAN": {"start's_distance_from_the_void_Å": 1.0, "at_the_start": {"neighbours": {"Ru": {"count": 9, "shortest_Å": 2.45, "mean_Å": 2.94}, "Ta": {"count": 5, "shortest_Å": 2.78, "mean_Å": 2.96}}, "charge_e": 0.89, "volume_Å³": 14.0, "moment_μB": 0.0}, "host_atoms_displaced_over_1_Å_at_the_start": {"Ru": 6}, "rise_in_the_cell's_pressure_on_insertion_GPa": 2.51, "estimated_change_at_a_relaxed_volume_eV": {"solution_energy": -0.11, "barrier": -0.11}, "at_the_top": {"neighbours": {"Ru": {"count": 8, "shortest_Å": 2.44, "mean_Å": 2.86}, "Ta": {"count": 5, "shortest_Å": 2.88, "mean_Å": 3.07}}, "charge_e": 0.93, "volume_Å³": 14.8, "moment_μB": 0.0, "atoms_near": "Ru 0.16 -1.39 -2.00; Ru -1.46 1.66 1.17; Ru 0.02 -2.55 0.40; Ru 0.90 1.63 1.86; Ru 2.38 -1.58 -0.25; Ta 2.11 0.77 -1.80; Ta -0.57 -0.85 2.74; Ru 1.91 -0.97 2.11; Ta -0.73 2.73 -1.10; Ta -2.66 0.39 -1.51; Ru -0.65 1.15 -3.02; Ta -2.69 -2.10 -0.21; Ru -3.12 -0.17 1.60"}, "moving_most_across_the_top": "Ru, 2.6 Å from the guest", "at_the_end": {"neighbours": {"Ru": {"count": 10, "shortest_Å": 2.52, "mean_Å": 2.91}, "Ta": {"count": 4, "shortest_Å": 2.79, "mean_Å": 2.97}}, "charge_e": 1.09, "volume_Å³": 14.0, "moment_μB": 0.0}, "jump_Å": 2.1, "neighbours_left_behind": 5, "other_atoms_that_moved_over_1_Å": ["Ru 2.7", "Ru 2.5"], "band": [[0.0, 0.0], [0.2, 0.27], [0.5, 1.11], [0.6], [0.8, 1.07], [0.9, 0.78], [0.9, 0.86], [1.4, 0.94], [1.7, 0.64], [2.0, 0.28], [2.1, -0.03]], "other_bands'_tops_eV": ["1.80", "1.81 (unfinished)", "2.10 (unfinished)", "2.33 (unfinished)", "2.67 (unfinished)"], "moved_with_spin": false, "rise_in_the_cell's_pressure_from_start_to_top_GPa": 1.03}}], "run_times": ["a search for paths on the learned potential PET-MAD-S 1.6 (101 atoms): 4,659 s on 16 vCPUs (AMD EPYC).", "r²SCAN relaxations and elastic bands in our DFT code, for a guest in a void, 16 runs (101 atoms): 34 to 183 s each on one H100.", "searches for saddles and their ends with a learned potential, and not DFT, 7 runs (101 atoms): 25 to 118 s each on one shared H100.", "a search for paths on the learned potential PET-MAD-S 1.6, 2 runs (101 atoms): 1,707 to 2,563 s each on 4 vCPUs (AMD EPYC).", "searches for lower electronic states, and single points in r²SCAN, PBEsol and RPBE, in our DFT code, 9 runs (100 to 101 atoms): 55 to 185 s each on one H100.", "r²SCAN relaxation of an element's crystal in our DFT code (1 atoms): 11 s on 8 vCPUs (AMD EPYC).", "PBEsol relaxation of an element's crystal in our DFT code (1 atoms): 8 s on 8 vCPUs (AMD EPYC).", "RPBE relaxation of an element's crystal in our DFT code (1 atoms): 9 s on 8 vCPUs (AMD EPYC).", "searches for lower electronic states, and single points in r²SCAN, PBEsol and RPBE, in our DFT code, 2 runs (100 atoms): 44 to 48 s each on one H200."]}